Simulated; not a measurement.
{"formula": "SrMnCuAs2", "space_group": "I-4m2", "property": "optical response and colour of a metal", "method": {"name": "r²SCAN", "program": "dft", "known_error": "In our tests on 21 metals, its reflectance near 633 nm missed the measured one by 4 percentage points in the median, but by 19 to 28 in copper, TiN and AuAl₂, and in an earlier test by 38 in VN."}, "notes": ["The spectrum is that of independent particles, without local fields or spin–orbit coupling. The free electrons' damping isn't calculated, but taken as 0.1 eV. The transitions between bands are smeared by 0.1 eV, and their lifetimes, which would smooth peaks and dips, are left out.", "A reflectance is a flat surface's at normal incidence, and the colour is that of its mirror reflection in daylight. They and ε are means over polarisations. The film is free-standing and has that mean ε, and the sunlight is AM1.5G. The sphere is far smaller than the wavelength, and a value for a range is a mean over photon energy. The dip is the lowest clear local minimum from 390 to 750 nm, and its place is only rough.", "r²SCAN puts the filled d bands of Cu too high, so any transitions from them begin too low, in a true metal by some tenths of an eV. These are the figures of the magnetic order that is given, and can change much with that order. The plasma energy and colour can be far off if the moments are false.", "The lowest plasmon is taken as the first energy at which ε₁ rises through zero with an ε₂ under 2, or under 5 if that zero is sharp. The strongest peak of energy loss can lie far higher. Over 8 eV ε₁ often grazes zero, so the plasmon can be many eV wide, and another zero could have counted. Its energy hasn't been tested against measurement.", "The remaining notes are on the crystal's structure and ground state.", "r²SCAN can give a metal moments that are too large, or that the real one lacks, and can choose the wrong order."], "values": {"unscreened_plasma_energy_of_free_electrons_eV": 3.31, "least_unscreened_plasma_energy_over_polarisations_eV": 3.05, "polarisation_of_plasmon_and_onset": "across c", "lowest_plasmon_eV": 14.73, "interband_onset_eV": null, "reflectance_percent": {"450 nm": 35, "550 nm": 32, "633 nm": 29, "650 nm": 28}, "permittivity_at_633_nm": {"ε1": 6.5, "ε2": 6.0}, "dip_in_reflectance": {"wavelength_nm": 720, "reflectance_percent": 27}, "interband_ε2": {"0.5 eV": 17, "0.75 eV": 17, "1 eV": 9.6, "1.25 eV": 6.9, "1.5 eV": 6.7, "2 eV": 6.1, "3 eV": 9.5, "5 eV": 8.1}, "colour_CIELAB": {"L*": 63, "a*": -1, "b*": -5, "C*": 5}, "sunlight_absorbed_by_an_opaque_piece_percent": 62, "daylight_through_a_10_nm_film_percent": 49, "width_of_hyperbolic_range_eV": 0.0, "absorption_of_a_small_sphere_in_water_um2_per_um3": {"400 to 700 nm": 12, "700 to 1350 nm": 12}, "mean_interband_ε2_from_800_to_2500_nm": 11}, "structure": {"cell": {"a": 4.058, "c": 12.503}, "sites": [["Sr", "2a", 0, 0, 0], ["Mn", "2c", 0, 0.5, 0.25], ["Cu", "2d", 0, 0.5, 0.75], ["As", "4e", 0, 0, 0.365]], "relaxed_in": "r²SCAN", "starting_structure": "a calculated one from the Alexandria database"}, "ground_state": {"method": "r²SCAN", "program": "dft", "energy_above_hull_meV_per_atom": 13, "magnetic_order": "ferromagnetic"}, "notes_on_the_results": {"notes": ["The free electrons' plasma energy is 3.31 eV (3.4 across c and 3.0 along c). The plasmon is given for light polarised across c, where the crystal conducts best. That polarisation's ε₁ first rises through zero at 1.14 eV, but with an ε₂ of 4.4 that is too damped to count as a plasmon. With such a loss a zero counts only if its width is under a fifth of its energy, and this one's width is 0.34 eV. The lowest zero that is sharp, or has little loss, is the plasmon at 14.73 eV.", "Up to 8 eV, the mean ε₂ of the transitions between bands has local peaks of 11 at 3.2 eV and 11 at 4.3 eV. For light polarised across c, the ε₂ of the transitions between bands is already over 1 at 0.3 eV, the lowest energy that is looked at, so no onset is given. A clear window, in which it stays under 1 just above the plasmon, is looked for only where the plasmon lies under 5 eV.", "At 633 nm, depending on the polarisation, it reflects 26% across c and 35% along c, a contrast of 10 points by the unrounded values.", "Between 0.5 and 5 eV, a small sphere of it in water absorbs with its most prominent peak at 1.05 eV, where its cross-section for each volume is 17 μm² per μm³ and ε is −2.6 + 4.7i for the polarisation that absorbs most. By 5 eV that cross-section has risen further, to 51. The sphere's plasmon needs ε₁ near −3.5 and a small ε₂.", "From 6.70 eV to 7.18 eV, ε₁ is negative for one polarisation and positive for another, and that is the widest of several such stretches. But to count as hyperbolic it has to be larger in size than ε₂ in both, and no such range is 0.05 eV wide. Within that stretch it comes nearest at 6.84 eV, where ε is 0.25 + 5.6i across c and −0.73 + 4.6i along c."]}, "run_times": {"this_property": ["r²SCAN single point with independent-particle optics (5 atoms, 864 k-points, 81 bands, k·p interpolation between the k-points, spin-polarised): 1.9 min on 4 vCPUs (AMD EPYC)."]}}